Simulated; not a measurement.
{"formula": "Cd2GeSe4", "space_group": "I-4", "property": "refractive index and optical absorption", "method": {"name": "r²SCAN+rVV10 by independent particles, moved to HSE06's gap, without excitons, local fields, phonons or spin–orbit coupling", "program": "dft", "known_error": "In our tests on 54 crystals with direct gaps over 1.2 eV, it missed the refractive index measured below the gap by 3% on average, while Abbe numbers were about a quarter too high, and absorption near the edge was often only half the measured."}, "notes": ["The onsets share the error of HSE06's gap. In our tests on 150 semiconductors to which it gave 1 to 4 eV, HSE06 missed the measured gap by 0.3 eV on average, and was up to about 1 eV too narrow in ionic ones.", "The remaining notes are on the crystal's structure and ground state.", "The gap in r²SCAN+rVV10 is typically 20 to 30% too narrow, by our tests."], "caution": "Some of these results are doubtful; see the notes after them.", "structure": {"cell": {"a": 5.717, "c": 11.315}, "sites": [["Cd", "2a", 0, 0, 0], ["Cd", "2c", 0, 0.5, 0.25], ["Ge", "2b", 0, 0, 0.5], ["Se", "8g", 0.1958, 0.2581, 0.6311]], "relaxed_in": "r²SCAN+rVV10", "starting_structure": "a calculated one from the Open Quantum Materials Database"}, "values": {"refractive_index_at_long_wavelengths": 2.65, "electronic_permittivity": 7.0, "refractive_index_at_589_nm": 3.0, "refractive_index_at_589_nm_by_polarisation": {"across c": 2.98, "along c": 3.04}, "birefringence_at_long_wavelengths": 0.001, "birefringence_at_589_nm": 0.055, "abbe_number": null, "onset_of_direct_absorption_at_1_per_μm_eV": 1.97, "onset_above_band_gap_eV": 0.05, "onset_of_direct_absorption_at_10_per_μm_eV": 2.89, "direct_absorption_at_589_nm_per_μm": 2.5, "efficiency_of_an_ideal_solar_cell_0.5_μm_thick_by_direct_absorption_percent": 22.5}, "ground_state": {"method": "r²SCAN+rVV10", "program": "dft", "energy_above_hull_meV_per_atom": 0, "magnetic_order": "none"}, "notes_on_the_results": {"notes": ["Every transition is moved up by 0.49 eV, which makes the least direct gap 1.91 eV, as in HSE06. That is also its band gap.", "The transition across r²SCAN+rVV10's least direct gap, at Γ, is allowed: its Kane energy 2|p|²/m is 5.52 eV, as a mean over polarisations (8.3 across c and 0.00 along c). That is summed over the 2 transitions within about 0.03 eV of the lowest. Another strong transition lies only 0.14 eV higher, and isn't counted.", "Some polarisation reaches 1 per μm at 1.94 eV, and at 2.07 eV all of them do, a spread of 0.12 eV. By axis, it is first reached at 1.94 eV across c and 2.07 eV along c.", "Up to 9 eV, the mean ε₂, smoothed by 0.1 eV, has peaks of 9.3 at 4.4 eV, 10 at 5.4 eV and 8.8 at 7.0 eV.", "Light of 589 nm lies above the direct gap, so the index there is the real part of a complex one, which we haven't tested and which can change fast with the wavelength. The mean index rises by 0.1436 from 656 to 486 nm, for an Abbe number of 13.9, which doesn't count, since the crystal absorbs at or near those wavelengths.", "Sunlight (AM1.5G) offers 16.6 mA/cm² above the band gap of 1.91 eV, of which a film 500 nm thick on a mirror, with no reflection at its front, absorbs 15.1. With only the radiative loss of a perfect absorber with that gap, a film's efficiency would be 22.5%.", "Spin–orbit coupling, which is left out, narrows the least direct gap by 0.13 eV, and may move the onsets by as much.", "The remaining notes are on the crystal's structure and ground state.", "An estimate puts this formula's other structure higher. It rests on a stored DFT result in the DFT code's r²SCAN, shifted by a fit to the scale of the DFT code's r²SCAN+rVV10. Only the shift depends on a structure that a learned potential relaxed."]}, "run_times": {"this_property": ["HSE06 single point with band energies (7 atoms, 75 k-points, bands at 4 k-points): 19 s on 16 vCPUs (AMD EPYC).", "r²SCAN+rVV10 single point with independent-particle optics (7 atoms, 5×5×5 k-mesh, 93 bands, k·p interpolation between the k-points): 26 s on 4 vCPUs (AMD EPYC).", "r²SCAN+rVV10 single point with independent-particle optics (7 atoms, 5×5×5 k-mesh, 1 k-point for the optics, 12 empty bands): 39 s on 4 vCPUs (Intel Xeon).", "Together these used 9.4 vCPU-minutes."]}}